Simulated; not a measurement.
{"fragment": "Ru(Me-amd)2(CO)2", "formula": "RuC10H18N4O2", "covered_by": "Al*, 10 in the cell, or 5.9 a nm²", "abbreviations": {"Me-amd": "N,N'-dimethylacetamidinate, C4H9N2"}, "face": "Ru(10-15)", "about": "Part of a network of reactions for the thermal atomic layer deposition of Ru on itself. The slab was cut from the crystal at rev-vdW-DF2's lattice (a = 2.711, c = 4.276 Å), and is 7.2 Å thick, with its lowest 50% of atoms held. It has narrow (0001) terraces, between steps of both close-packed sorts. In rev-vdW-DF2's tests of this slab with Cl, CO and an adatom, a finer k-mesh than the energies' moved an energy of adsorption by up to 0.01 eV (0.6%), a wider cell (where the site was the same) by 0.01 eV (0.6%), and more held layers by 0.13 eV (7.0%), where the percentages are of those energies' mean size.", "method": "Plane-wave PAW DFT in our DFT code. rev-vdW-DF2 made the structures and vibrations, from starts that learned potentials proposed, and r²SCAN+rVV10, optB88-vdW and RPBE are single points on those structures. optB88-vdW is close kin to rev-vdW-DF2, so their agreement shows little. RPBE has no dispersion, so it binds large fragments too weakly, to the slab and to each other. A star marks what is adsorbed. Energies are electronic, with no zero-point energy unless they say so. PET-MAD ran with D3 dispersion. The slab is Ru100, with its lowest 50 atoms held, in a cell of 1.69 nm² by 25 Å, with a dipole correction. Its k-mesh is 2×2 shifted for structures and 2×2 shifted for energies, which are extrapolated from a Gaussian smearing of 0.2 eV. Each energy had a search for lower electronic states. rev-vdW-DF2's also tested for a magnet, and the other methods have spin only where it found one. In a bond or a structure the slab's atoms are marked (s) and the layer's (l), and z is from the slab's highest atom under the layer alone. Atoms count as bonded within 1.22 times the sum of their covalent radii plus 0.1 Å, and hollows of different stacking aren't told apart. Wavenumbers are with the slab held still, so by the reduced mass the stretch of a bond to one of its atoms is too low, by up to about half where that atom is much the lighter. The layer is held still too, so the stretch of a heavy atom's bond to one of its light atoms can be several times too low. The layer serves as the surface. Its atoms stay near their places in the lowest arrangement found in which all touch the slab, and none of the slab's moves by over about 1.8 Å. Each energy is taken against that layer alone. Whatever the equation names is added to the whole layer. Whether such a layer would form, or last at a process's temperature, isn't tested here.", "the_layer_alone_in_rev-vdW-DF2": {"copies_by_their_bonds": {"Al to 5 Ru": 10}, "contacts_of_bonding_length_between_copies": {"Al–Al": 10}}, "known_errors": ["Against 9 binding energies of H, O and small molecules on Ru, Rh and Ir, derived from measurements, the mean absolute error was 0.33 eV (29% of the mean size) in rev-vdW-DF2, 0.49 (43%) in r²SCAN+rVV10, 0.33 (29%) in optB88-vdW and 0.29 (25%) in RPBE. In rev-vdW-DF2, all of them were too strong. RPBE's error is mostly that of NH₃ and two alkanes, which it binds too weakly or not at all. In rev-vdW-DF2, 7 differences between them of over 0.2 eV (0.61 on average) were 25% off, and 100% had the right sign. So rev-vdW-DF2 missed our pass mark (0.2 eV and 25%, with differences under 50% off and 85% right in sign). Trends between faces are barely tested. No measured case had a halogen, a precursor or a large ligand, or was on Mo or a compound.", "In all 26 whole reactions that were checked against tabulated enthalpies (of metal halides, carbonyls and RuO₄), all four methods put the way from the gaseous precursor to the film too far uphill, by a mean 1.6 to 1.9 eV a molecule (47% to 57% of the mean size). Their spread doesn't show this error, and how it's shared among the steps is unknown.", "That check is of clean faces. Among spectators only two values were checked, water's binding among O on Ru and CO's barrier to burning among O on Rh (with 0.44 of a layer, against the measured 0.5), and the mean absolute error was 0.18 eV (20% of the mean size) in rev-vdW-DF2, 0.33 (37%) in r²SCAN+rVV10, 0.18 (21%) in optB88-vdW and 0.27 (30%) in RPBE. These are too few for a pass.", "A lower arrangement may exist. A fragment that is no step's reactant has seldom had such a start.", "Of 161 random states and tops on covered faces, a search twice as long from another seed found one lower by over 0.1 eV for 29 (18%), by 1.12 eV at most, and only a higher one for 25. It found one for 1 of the 2 that had none.", "In 14 random cases with no spin in the narrower cells, VASP's r²SCAN+rVV10 gave the saddles' heights over their two ends within 0.008 eV of this program's on average (1.0% of their mean size), and 0.04 eV at worst."], "search": "The learned potential PET-MAD relaxed 112 starts, and then 96 changes to the lowest. The starts brought the free molecule down onto the layer, and as that could bond its centre to the surface, 24 more were docked. Another learned potential relaxed the lowest again, with more starts. DFT relaxed 4 of the proposed structures.", "reaction": "Ru(Me-amd)2(CO)2(g) → Ru(Me-amd)2(CO)2*", "its_energy_eV": {"covered": {"rev-vdW-DF2": -4.16, "r²SCAN+rVV10": -4.72, "optB88-vdW": -4.25, "RPBE": -1.04, "range": "3.68 eV, 104% of their mean size (0.56 eV without RPBE)", "signs": "agree"}, "clean": {"rev-vdW-DF2": -5.67, "r²SCAN+rVV10": -6.44, "optB88-vdW": -5.54, "RPBE": -1.88}}, "rise_from_the_clean_face_eV": {"rev-vdW-DF2": 1.51, "r²SCAN+rVV10": 1.72, "optB88-vdW": 1.29, "RPBE": 0.84, "range": "0.88 eV, 66% of their mean size (0.43 eV without RPBE)", "signs": "agree"}, "in_rev-vdW-DF2": {"bonded": "Ru to 1 Al and 1 Ru; N to 1 Al (×3); N to 1 Ru; C to 1 Ru; O to 1 Al", "bonded_on_the_clean_face": "Ru to 2 Ru; N to 1 Ru (×3); C to 1 Ru (×3); N to 2 Ru; O to 1 Ru", "bonds_to_the_slab_Å": {"Ru1–Al(l)": [2.69], "Ru1–Ru(s)": [2.83], "N6–Al(l)": [1.99], "N12–Al(l)": [2.02], "N21–Ru(s)": [2.31], "N27–Al(l)": [1.95], "C34–Ru(s)": [2.0], "O35–Al(l)": [1.97]}, "own_bonds_Å": {"Ru1–N6": 2.23, "C2–N6": 1.47, "Ru1–C7": 2.29, "N6–C7": 1.39, "C7–C8": 1.5, "Ru1–N12": 2.46, "C7–N12": 1.35, "N12–C13": 1.47, "Ru1–N21": 2.2, "C17–N21": 1.48, "N21–C22": 1.4, "C22–C23": 1.5, "C22–N27": 1.32, "N27–C28": 1.47, "Ru1–C32": 1.86, "C32–O33": 1.17, "Ru1–C34": 1.98, "C34–O35": 1.27}, "bader_charge_e": -2.08, "bader_charges_e": {"Ru1": 0.59, "C2": 0.31, "N6": -1.27, "C7": 0.82, "C8": 0.03, "N12": -1.3, "C13": 0.31, "C17": 0.31, "N21": -1.0, "C22": 0.93, "C23": 0.02, "N27": -1.36, "C28": 0.3, "C32": 0.82, "O33": -1.15, "C34": 0.48, "O35": -1.32}, "work_function_eV": {"the_layer_alone": 4.55, "with_it": 3.6}, "structure_Å": "Ru1 0.00 0.00 2.60; C2 -2.03 2.28 3.40; H3 -1.53 2.15 4.36; H4 -1.52 3.08 2.85; H5 -3.08 2.59 3.56; N6 -1.96 1.07 2.57; C7 -2.22 -0.16 3.16; C8 -2.87 -0.26 4.51; H9 -2.71 0.64 5.11; H10 -3.96 -0.38 4.35; H11 -2.52 -1.13 5.07; N12 -2.11 -1.24 2.35; C13 -2.61 -2.51 2.88; H14 -2.16 -2.77 3.85; H15 -3.71 -2.46 2.99; H16 -2.41 -3.31 2.15; C17 2.88 -0.98 2.85; H18 3.67 -1.75 2.75; H19 3.17 -0.10 2.27; H20 2.82 -0.65 3.90; N21 1.60 -1.48 2.31; C22 1.10 -2.55 3.06; C23 1.54 -2.75 4.49; H24 1.79 -1.82 5.00; H25 0.77 -3.27 5.07; H26 2.44 -3.40 4.49; N27 0.33 -3.46 2.50; C28 -0.15 -4.61 3.27; H29 -0.83 -5.20 2.62; H30 -0.71 -4.32 4.16; H31 0.68 -5.26 3.57; C32 0.41 0.34 4.38; O33 0.68 0.63 5.48; C34 1.12 1.41 1.77; O35 2.08 2.09 2.23; Ru(s) 0.27 1.07 -0.01; Al(l) -1.24 -1.20 0.53; Al(l) -2.25 1.32 0.62; Ru(s) 1.45 -1.38 0.01; Al(l) 0.25 -3.57 0.55; Al(l) 3.31 2.76 0.85"}, "notes": ["Ru(Me-amd)2(CO)2* is bound differently on the clean face (Ru to 2 Ru; N to 1 Ru (×3); C to 1 Ru (×3); N to 2 Ru; O to 1 Ru), so the two faces' values are of unlike states."], "doubts": ["Some of these results are doubtful; see the notes after them."], "notes_on_the_results": {"doubts": ["In rev-vdW-DF2 1 of 4 starts of Ru(Me-amd)2(CO)2* on the clean face didn't stay as they were. The lowest of those became Ru(Me-amd)(CO)2* + Me-amd*, 0.19 eV below the given state, which may be short-lived."]}, "run_times": ["a search for a fragment's layers with the learned potential PET-MAD (135 atoms): 1,962 s on 16 vCPUs (AMD EPYC).", "anneals by molecular dynamics, and relaxations with a learned potential, and not DFT (110 atoms): 121 s on one shared H100.", "relaxations with a learned potential, and not DFT, 2 runs (110 to 145 atoms): 2 to 70 s each on one shared H100.", "rev-vdW-DF2 relaxation of a slab in our DFT code, 6 runs (110 to 145 atoms): 91 to 1,066 s each on 16 vCPUs (AMD EPYC, Intel Xeon).", "rev-vdW-DF2 single point on a slab in our DFT code, with a search for lower electronic states, 5 runs (110 to 145 atoms): 51 to 2,522 s each on 16 vCPUs (AMD EPYC, Intel Xeon).", "a search for a fragment's poses with the learned potential PET-MAD (145 atoms): 4,060 s on 16 vCPUs (Intel Xeon).", "r²SCAN+rVV10 single point on a slab in our DFT code, with a search for lower electronic states, 2 runs (110 to 145 atoms): 387 to 810 s each on 16 vCPUs (AMD EPYC, Intel Xeon).", "optB88-vdW single point on a slab in our DFT code, with a search for lower electronic states, 2 runs (110 to 145 atoms): 132 to 191 s each on 16 vCPUs (AMD EPYC, Intel Xeon).", "RPBE single point on a slab in our DFT code, with a search for lower electronic states, 2 runs (110 to 145 atoms): 54 to 80 s each on 16 vCPUs (AMD EPYC).", "rev-vdW-DF2 force constants of an adsorbate by finite differences in our DFT code, 6 runs (145 atoms): 1,405 to 5,348 s each on 16 vCPUs (AMD EPYC, Intel Xeon)."]}